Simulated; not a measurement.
{"material": "amorphous Sb₃₈Se₆₂", "family": "selector and phase-change alloys", "design": {"base": "Se", "second": "Sb", "second_percent": 38, "third": null, "third_percent": 0, "fourth": null, "fourth_percent": 0}, "nominal_atomic_percent": {"Sb": 38.0, "Se": 62.0}, "method": "A learned potential (a NEP) made 4 melts of about 100 atoms at 1400 K. The DFT code then cooled them on r²SCAN+rVV10's own forces, from 1200 to 300 K at 14 K/ps under 0.3 GPa, at Γ, with large-core PAW datasets, a cutoff of 300 eV, a smearing of 0.15 eV, steps of 10 fs and a loose convergence of the electrons. It then relaxed the atoms and the volume at 0 K, with its usual datasets. The load was chosen to bring six trial glasses near their measured densities when a learned potential cooled them. So fast a quench leaves more disorder than a real glass has, and the composition may really crystallise or unmix. The DFT code calculated the cells in r²SCAN+rVV10 at Γ, without spin. A cell counts as relaxed if no force is over 0.15 eV/Å. A learned potential proposes how the ions follow a strain or a field, and directions in which it slides are pinned. That can leave one cell's modulus a fifth too high. The moduli are Voigt's averages, an upper bound. Neighbours are counted within 0.4 Å of the sum of their covalent radii but not across four-membered rings, and their means are over the atoms. The mean bond length averages each kind of bond's median. The formation energy is from the elements' crystals, in the same build and at the same cutoff but on their own k-meshes, with no correction. The electrons' responses are plain r²SCAN's. ε∞ and the Born charges are by perturbation theory, on a shifted 2×2×2 mesh. The spectrum is the DFT code's, of independent electrons on a 2×2×2 mesh, with the empty bands raised by HSE06's shift. Tauc's line is fitted where α is 100,000 to 400,000 per cm. The index is at 1550 nm, from that spectrum alone. The index leaves out the defects' absorption, below the Tauc gap or under 0.25 eV in r²SCAN. From that cut up to the foot of the range of Tauc's fit, or to 0.2 eV above the cut if that is higher, ε₂ is capped by a curve of Tauc's form, (1 − cut/E)², which is scaled to meet the spectrum there, so that ε₂ falls to zero with no step. That shape is a choice. The index's standard error holds the cut and the cap still. A nearly gapless cell's index can be a fifth from the others'. In plain r²SCAN the mean gap of the cells is 1.24 eV at Γ, but 1.11 eV on the spectrum's mesh, so a gap at Γ can overstate a cell's band gap.", "check_against_measurements": "None of these values has been checked against measurements.", "density_g_per_cm3": {"mean": 5.045, "standard_error": 0.051, "cells": 4}, "youngs_modulus_gpa": null, "refractive_index": {"mean": 3.103, "standard_error": 0.051, "cells": 4}, "static_dielectric_constant": {"mean": 22.031, "standard_error": 1.862, "cells": 4}, "tauc_gap_ev": {"mean": 1.499, "standard_error": 0.069, "cells": 4}, "mean_coordination": {"mean": 2.475, "standard_error": 0.033, "cells": 4}, "mean_bond_length_angstrom": {"mean": 2.616, "standard_error": 0.003, "cells": 4}, "formation_energy_ev_per_atom": {"mean": -0.174, "standard_error": 0.003, "cells": 4}, "reuss_lower_bound_on_youngs_modulus_gpa": null, "neighbours": {"Sb": {"Se": {"number": 3.112, "median_distance_angstrom": 2.626}}, "Se": {"Sb": {"number": 1.907, "median_distance_angstrom": 2.626}, "Se": {"number": 0.169, "median_distance_angstrom": 2.362}}}, "spectrum": {"note": "Near and below the gap it includes the defect states that so fast a quench leaves. There one cell's transition can dominate, and so coarse a mesh can exaggerate it.", "photon_energy_ev": [0.5, 1.0, 1.5, 2.0, 2.5, 3.0, 3.5, 4.0, 4.5], "epsilon_2": [0.0, 0.0, 0.22, 3.016, 7.74, 11.61, 13.356, 13.108, 11.675]}, "each_cells_hse06_gap_between_levels_at_gamma_ev": [1.74, 1.72, 1.546, 1.507], "hse06_shift_of_the_spectrum_ev": 0.396, "each_cells_refractive_index": [2.986, 3.045, 3.19, 3.188], "notes_on_the_results": {"why_null": "Values of youngs_modulus_gpa and reuss_lower_bound_on_youngs_modulus_gpa that aren't known to be sound are left out.", "remarks": ["HSE06's highest filled and lowest empty levels at Γ may be a defect's.", "HSE06's shift is how much further apart it puts the six levels on each side of the gap, on average, than r²SCAN does.", "Tauc's line is fitted to the cells' mean r²SCAN spectrum of independent electrons, raised by HSE06's shift, where α is 100,000 to 400,000 cm⁻¹.", "The cells that have a spectrum have a mean density of 5.045 g/cm³.", "The index depends on the place and the shape of its cut. With a linear ramp from 0.2 eV below the cut to 0.2 eV above it, in place of the cap, it would be 3.109."]}, "run_times": ["melt and quench on a learned NEP in LAMMPS, and an anneal on PET-MAD-S 1.6, of which only 4 hot melts are used here, 6 runs (100 atoms): 901 to 1,328 s each on 4 vCPUs (AMD EPYC).", "r²SCAN+rVV10 dynamics in the DFT code, for one of a quench's four stages, 16 runs (100 atoms): 171 to 293 s each on one H100.", "r²SCAN+rVV10 relaxation, 4 runs (100 atoms): 177 to 390 s each on 8 vCPUs (Intel Xeon).", "r²SCAN optical spectrum and HSE06 levels in the DFT code, 4 runs (100 atoms): 131 to 472 s each on 16 vCPUs (AMD EPYC, Intel Xeon).", "r²SCAN+rVV10 elastic constants in the DFT code, with the ions' moves proposed by the learned potential PET-MAD-S 1.6, 4 runs (100 atoms): 304 to 422 s each on 16 vCPUs (Intel Xeon).", "r²SCAN response to a field in the DFT code, 4 runs (100 atoms): 21 to 23 s each on one H100.", "r²SCAN+rVV10 force constants in the DFT code, along moves proposed by the learned potential PET-MAD-S 1.6, 4 runs (100 atoms): 182 to 361 s each on 16 vCPUs (AMD EPYC, Intel Xeon)."]}